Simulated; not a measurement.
{"formula": "LaB6", "space_group": "Pm-3m", "property": "the elastic constants, and the bulk, shear and Young's moduli", "method": {"name": "small strains, starting from the crystal as relaxed in PBE+D3", "program": "our DFT code", "run_in": "PBE+D3", "as_run": ["Our DFT code strained the relaxed crystal, in PBE+D3."], "in_general": "The cell is strained slightly along each independent direction, its atoms are relaxed, and the elastic constants are read from the stresses, in the ground state's own method and magnetic order. The moduli are Hill's means for a dense polycrystal at 0 K. They say how a perfect crystal gives at first, and nothing of when it yields or breaks. Our DFT code, VASP or ABINIT gives the forces and stresses, and our own scripts fit the constants to them. Outside our DFT code they also relax the atoms, and they correct VASP's stress for its cutoff."}, "notes": ["Our DFT code strained the relaxed crystal, in PBE+D3."], "values": {"bulk_modulus_in_GPa": 181, "shear_modulus_in_GPa": 137, "Young's_modulus_in_GPa": 329}, "structure": {"cell": {"a": 4.123}, "sites": [["La", "1a", 0, 0, 0], ["B", "6f", 0.1995, 0.5, 0.5]], "relaxed_in": "PBE+D3", "starting_structure": "a measured one from the Crystallography Open Database"}, "notes_on_the_results": {"notes": ["Elastic constants in GPa (atoms relaxed under strains of about 2%): C₁₁ = 492, C₁₂ = 25.8, C₄₄ = 94.7.", "A polycrystal, by Hill's mean: bulk modulus 181 GPa, shear modulus 137 GPa, Young's modulus 329 GPa, Poisson's ratio 0.20."]}, "run_times": {"this_calculation": ["Our DFT code, PBE+D3 relaxation in a fixed cell for the elastic constants, 2 runs (7 atoms, 17×17×17 k-mesh): 12 s (5 steps) and 16 s (6 steps) on 16 vCPUs (AMD EPYC)."]}}